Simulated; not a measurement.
{"formula": "V6GeAs", "space_group": "Pm-3", "property": "plasma frequency and Fermi velocity", "method": {"name": "r²SCAN", "program": "The DFT code and BoltzTraP2 26.3.1", "known_error": "In our tests on 28 metals, its plasma frequencies missed the measured ones by 13% in the median and were mostly too high, most of all in the magnets Fe and FeSn, at 1.7 and 2.6 times the measured."}, "notes": ["BoltzTraP2 interpolated the bands from 121 irreducible k-points. The sums over the Fermi surface are at 300 K, without spin–orbit coupling. The plasma frequency is Drude's, unscreened. All electrons are taken to have one mean free path λ, which isn't calculated. Correlations that make electrons heavier are left out."], "values": {"plasma_frequency_eV": 3.18, "rms_fermi_velocity_1e5_m_per_s": 2.29, "resistivity_times_mean_free_path_1e-16_ohm_m2": 12.4}, "structure": {"cell": {"a": 4.721}, "sites": [["V", "6f", 0.2523, 0, 0.5], ["Ge", "1a", 0, 0, 0], ["As", "1b", 0.5, 0.5, 0.5]], "relaxed_in": "r²SCAN", "starting_structure": "a calculated one, made by putting other elements into a structure from the Materials Project or the Crystallography Open Database and relaxing it with the learned potential PET-OMat"}, "ground_state": {"method": "r²SCAN", "program": "dft", "energy_above_hull_meV_per_atom": 0, "magnetic_order": "none"}, "notes_on_the_results": {"notes": ["On their own k-mesh, these sums have 0.97 states per eV and atom at the Fermi level."]}, "run_times": {"this_property": ["r²SCAN single point with band energies, 2 runs (8 atoms, 432 k-points): 9 s (bands at 48 k-points) and 16 s (bands at 121 k-points) on 4 vCPUs (AMD EPYC).", "r²SCAN single point with band energies (8 atoms, 432 k-points, bands at 320 k-points): 9 s on 16 vCPUs (AMD EPYC).", "BoltzTraP2, band interpolation and Boltzmann transport, 2 runs (8 atoms, 10 bands): 4 s (48 irreducible k-points) and 5 s (121 irreducible k-points) on 4 vCPUs (AMD EPYC).", "Together these used 4.7 vCPU-minutes."]}}